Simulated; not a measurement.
{"series": "Ions by the loss of Cl from MoOₙCl2, in the gas", "what_changes": "the number of O ligands, n", "about": "These values are gathered from the members' own records, and the series may have further members that aren't given here. A pair of members is compared in the methods that have both. The methods disagree on it if two put it in opposite orders, each by more than any stated margin, and it's otherwise too close to tell if one is within that margin. Signs are counted likewise. A percentage is null where the mean size is within the margin. Agreement between methods doesn't show that they're right.", "quantities": [{"quantity": "the threshold at 0 K of dissociative attachment, with the electron on what is lost, in eV", "methods_and_checks": ["A threshold is the least energy that an electron has to bring for the parts at rest, with no barrier or resonance calculated, and a negative one means that the step gives out energy. Single points in PySCF, in a triple-zeta basis with diffuse functions (quadruple zeta for CCSD(T)), on ωB97X-D3(BJ) structures, with a shared spin–orbit shift and, unless the value is vertical, zero-point energy. A member may never have been made. Each ion has the lowest form that any start reached. Other isomers weren't searched for, and may lie lower. Thresholds of attachment aren't checked against measurements."], "members": [{"member": "e⁻ + MoCl2 → MoCl + Cl⁻", "ωB97M-V": 0.35, "PBE0-D3(BJ)": 0.38, "r²SCAN-D4": 0.39, "B2GP-PLYP-D3(BJ)": 0.44, "CCSD(T)": 0.39}, {"member": "e⁻ + MoOCl2 → MoOCl + Cl⁻", "ωB97M-V": 0.82, "PBE0-D3(BJ)": 0.86, "r²SCAN-D4": 0.88, "B2GP-PLYP-D3(BJ)": 0.93, "CCSD(T)": 0.82}, {"member": "e⁻ + MoO2Cl2 → MoO2Cl + Cl⁻", "ωB97M-V": 0.52, "PBE0-D3(BJ)": 0.69, "r²SCAN-D4": 0.81, "B2GP-PLYP-D3(BJ)": 0.85, "CCSD(T)": 0.67}], "agreement": {"margin": 0.05, "all methods": {"on_each_member's_sign": {"agree": 3, "disagree": 0}, "on_each_pair's_order": {"agree": 3, "disagree": 0}}, "PBE0-D3(BJ) against ωB97M-V": {"on_each_member's_sign": {"agree": 3, "disagree": 0}, "on_each_pair's_order": {"agree": 3, "disagree": 0}, "mean_difference": 0.08, "mean_absolute_difference_as_percent_of_the_mean_size": 14.2, "mean_absolute_difference_in_changes_between_members_as_percent_of_their_mean_size": 29.8}, "r²SCAN-D4 against ωB97M-V": {"on_each_member's_sign": {"agree": 3, "disagree": 0}, "on_each_pair's_order": {"agree": 3, "disagree": 0}, "mean_difference": 0.13, "mean_absolute_difference_as_percent_of_the_mean_size": 23.1, "mean_absolute_difference_in_changes_between_members_as_percent_of_their_mean_size": 53.2}, "B2GP-PLYP-D3(BJ) against ωB97M-V": {"on_each_member's_sign": {"agree": 3, "disagree": 0}, "on_each_pair's_order": {"agree": 3, "disagree": 0}, "mean_difference": 0.177, "mean_absolute_difference_as_percent_of_the_mean_size": 31.4, "mean_absolute_difference_in_changes_between_members_as_percent_of_their_mean_size": 51.1}, "CCSD(T) against ωB97M-V": {"on_each_member's_sign": {"agree": 3, "disagree": 0}, "on_each_pair's_order": {"agree": 3, "disagree": 0}, "mean_difference": 0.0633, "mean_absolute_difference_as_percent_of_the_mean_size": 11.2, "mean_absolute_difference_in_changes_between_members_as_percent_of_their_mean_size": 31.9}}}, {"quantity": "the threshold at 0 K of dissociative ionisation, in eV", "methods_and_checks": ["A threshold is the least energy that an electron has to bring for the parts at rest, with no barrier or resonance calculated, and a negative one means that the step gives out energy. Single points in PySCF, in a triple-zeta basis with diffuse functions (quadruple zeta for CCSD(T)), on ωB97X-D3(BJ) structures, with a shared spin–orbit shift and, unless the value is vertical, zero-point energy. A member may never have been made. Each ion has the lowest form that any start reached. Other isomers weren't searched for, and may lie lower. The check that follows covers only the members that are marked as within it. On 16 measured thresholds of dissociative ionisation (of halomethanes, three hydrides and three carbonyls), ωB97M-V is off by a mean of 0.25 eV (2.1%), which passes the limit of 3% that was set beforehand, as do its trends."], "members": [{"member": "e⁻ + MoCl2 → MoCl⁺ + Cl + 2 e⁻", "ωB97M-V": 11.93, "PBE0-D3(BJ)": 12.03, "r²SCAN-D4": 12.27, "B2GP-PLYP-D3(BJ)": 11.99, "CCSD(T)": 12.06}, {"member": "e⁻ + MoOCl2 → MoOCl⁺ + Cl + 2 e⁻", "ωB97M-V": 12.66, "PBE0-D3(BJ)": 12.7, "r²SCAN-D4": 12.82, "B2GP-PLYP-D3(BJ)": 12.65, "CCSD(T)": 12.69}, {"member": "e⁻ + MoO2Cl2 → MoO2Cl⁺ + Cl + 2 e⁻", "ωB97M-V": 13.54, "PBE0-D3(BJ)": 13.56, "r²SCAN-D4": 13.61, "B2GP-PLYP-D3(BJ)": 13.42, "CCSD(T)": 13.48}], "agreement": {"margin": 0.05, "all methods": {"on_each_member's_sign": {"agree": 3, "disagree": 0}, "on_each_pair's_order": {"agree": 3, "disagree": 0}}, "PBE0-D3(BJ) against ωB97M-V": {"on_each_member's_sign": {"agree": 3, "disagree": 0}, "on_each_pair's_order": {"agree": 3, "disagree": 0}, "mean_difference": 0.0533, "mean_absolute_difference_as_percent_of_the_mean_size": 0.4, "mean_absolute_difference_in_changes_between_members_as_percent_of_their_mean_size": 5.0}, "r²SCAN-D4 against ωB97M-V": {"on_each_member's_sign": {"agree": 3, "disagree": 0}, "on_each_pair's_order": {"agree": 3, "disagree": 0}, "mean_difference": 0.19, "mean_absolute_difference_as_percent_of_the_mean_size": 1.5, "mean_absolute_difference_in_changes_between_members_as_percent_of_their_mean_size": 16.8}, "B2GP-PLYP-D3(BJ) against ωB97M-V": {"on_each_member's_sign": {"agree": 3, "disagree": 0}, "on_each_pair's_order": {"agree": 3, "disagree": 0}, "mean_difference": -0.0233, "mean_absolute_difference_as_percent_of_the_mean_size": 0.5, "mean_absolute_difference_in_changes_between_members_as_percent_of_their_mean_size": 11.2}, "CCSD(T) against ωB97M-V": {"on_each_member's_sign": {"agree": 3, "disagree": 0}, "on_each_pair's_order": {"agree": 3, "disagree": 0}, "mean_difference": 0.0333, "mean_absolute_difference_as_percent_of_the_mean_size": 0.6, "mean_absolute_difference_in_changes_between_members_as_percent_of_their_mean_size": 11.8}}}, {"quantity": "the threshold at 0 K of dissociative attachment, with the electron on what remains, in eV", "methods_and_checks": ["A threshold is the least energy that an electron has to bring for the parts at rest, with no barrier or resonance calculated, and a negative one means that the step gives out energy. Single points in PySCF, in a triple-zeta basis with diffuse functions (quadruple zeta for CCSD(T)), on ωB97X-D3(BJ) structures, with a shared spin–orbit shift and, unless the value is vertical, zero-point energy. A member may never have been made. Each ion has the lowest form that any start reached. Other isomers weren't searched for, and may lie lower. Thresholds of attachment aren't checked against measurements."], "members": [{"member": "e⁻ + MoCl2 → MoCl⁻ + Cl", "note": "The quintet of MoCl⁻ lies too close to its septet to be sure of its spin.", "ωB97M-V": 2.82, "PBE0-D3(BJ)": 2.76, "r²SCAN-D4": 2.79, "B2GP-PLYP-D3(BJ)": 2.88, "CCSD(T)": 2.69}, {"member": "e⁻ + MoOCl2 → MoOCl⁻ + Cl", "note": "The methods disagree on the spin of MoOCl⁻: the quintet is lower in PBE0-D3(BJ) and r²SCAN-D4, by up to 0.12 eV. The relaxed MoOCl⁻ is taken as the triplet in every method.", "ωB97M-V": 2.88, "PBE0-D3(BJ)": 3.08, "r²SCAN-D4": 3.19, "B2GP-PLYP-D3(BJ)": 2.99, "CCSD(T)": 2.84}, {"member": "e⁻ + MoO2Cl2 → MoO2Cl⁻ + Cl", "note": "The singlet of MoO2Cl⁻ lies too close to its triplet to be sure of its spin.", "ωB97M-V": 1.54, "PBE0-D3(BJ)": 1.74, "r²SCAN-D4": 2.06, "B2GP-PLYP-D3(BJ)": 2.08, "CCSD(T)": 1.79}], "agreement": {"margin": 0.05, "all methods": {"on_each_member's_sign": {"agree": 3, "disagree": 0}, "on_each_pair's_order": {"agree": 3, "disagree": 0}}, "PBE0-D3(BJ) against ωB97M-V": {"on_each_member's_sign": {"agree": 3, "disagree": 0}, "on_each_pair's_order": {"agree": 3, "disagree": 0}, "mean_difference": 0.113, "mean_absolute_difference_as_percent_of_the_mean_size": 6.4, "mean_absolute_difference_in_changes_between_members_as_percent_of_their_mean_size": 19.4}, "r²SCAN-D4 against ωB97M-V": {"on_each_member's_sign": {"agree": 3, "disagree": 0}, "on_each_pair's_order": {"agree": 3, "disagree": 0}, "mean_difference": 0.267, "mean_absolute_difference_as_percent_of_the_mean_size": 11.9, "mean_absolute_difference_in_changes_between_members_as_percent_of_their_mean_size": 41.0}, "B2GP-PLYP-D3(BJ) against ωB97M-V": {"on_each_member's_sign": {"agree": 3, "disagree": 0}, "on_each_pair's_order": {"agree": 3, "disagree": 0}, "mean_difference": 0.237, "mean_absolute_difference_as_percent_of_the_mean_size": 9.8, "mean_absolute_difference_in_changes_between_members_as_percent_of_their_mean_size": 35.8}, "CCSD(T) against ωB97M-V": {"on_each_member's_sign": {"agree": 3, "disagree": 0}, "on_each_pair's_order": {"agree": 3, "disagree": 0}, "mean_difference": 0.0267, "mean_absolute_difference_as_percent_of_the_mean_size": 5.8, "mean_absolute_difference_in_changes_between_members_as_percent_of_their_mean_size": 28.4}}}]}